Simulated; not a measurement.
{"formula": "AuF3", "space_group": "P6_122", "property": "dielectric response", "method": {"name": "r²SCAN perturbation theory for the field, and r²SCAN+rVV10 finite displacements for the vibrations, at 0 K", "program": "dft"}, "notes": ["The indices and the reflectance, at normal incidence, hold well below the gap and above the vibrations, and the polarisability is by Clausius and Mossotti's relation. A single permittivity is a mean over directions, and the single index and the reflectance follow from the mean electronic permittivity. The principal indices are listed lowest first, and the birefringence is their spread.", "Tensors have x along a and y in the plane of a and b, and a Born tensor is that of the atom at its site's listed position, with a row for each direction of the field. An element's sites are numbered in the structure's order.", "The listed frequencies are harmonic, at Γ and transverse, with each degenerate set given once, and a negative one is imaginary. Stability away from Γ wasn't calculated.", "The values leave out spin–orbit coupling.", "The remaining notes are on the crystal's structure and ground state.", "In our tests on compounds of Rh, Ir, Pd, Pt or Au with oxygen or a halogen, the gap in r²SCAN+rVV10 was typically 30 to 50% narrower than HSE06's, which may itself be too wide.", "With spin–orbit coupling a gap in r²SCAN+rVV10 is usually too narrow, so it needn't be nearer the real one than the gap without."], "caution": "Some of these results are doubtful; see the notes after them.", "values": {"static_permittivity": null, "electronic_permittivity": 3.45, "ionic_permittivity": null, "refractive_index": 1.86, "principal_refractive_indices": [1.749, 1.749, 2.055], "birefringence": 0.306, "reflectance_below_the_gap": 0.09, "electronic_polarisability_Å3_per_formula_unit": 6.36, "static_permittivity_tensor": null, "electronic_permittivity_tensor": [[3.06, 0, 0], [0, 3.06, 0], [0, 0, 4.22]], "born_charges_e": [{"site": "Au", "mean": 2.33, "tensor": [[1.35, 0, -0.43], [0, 2.37, 0], [-0.64, 0, 3.26]]}, {"site": "F1", "mean": -0.93, "tensor": [[-0.53, 0, 0], [0, -0.9, -0.92], [0, -0.87, -1.37]]}, {"site": "F2", "mean": -0.7, "tensor": [[-0.6, -0.22, 0.29], [-0.19, -0.55, 0.24], [0.4, 0.47, -0.95]]}], "infrared_active_frequencies_cm-1": [-7, 38, 67, 82, 108, 162, 166, 184, 231, 241, 246, 444, 505, 516, 602, 610, 637], "permittivity_that_each_adds": null, "other_optical_frequencies_cm-1": [32, 34, 48, 52, 53, 96, 110, 123, 131, 165, 176, 182, 212, 225, 229, 233, 234, 236, 241, 419, 428, 451, 517, 519, 608, 608, 612, 617, 623], "highest_polar_longitudinal_frequency_cm-1": 643}, "structure": {"cell": {"a": 4.981, "c": 16.574}, "sites": [["Au", "6b", 0.235, 0.47, 0.25], ["F", "6a", 0.1426, 0, 0], ["F", "12c", 0.2214, 0.5414, 0.6623]], "relaxed_in": "r²SCAN+rVV10", "starting_structure": "a calculated one from the Materials Project"}, "ground_state": {"method": "r²SCAN+rVV10", "program": "dft", "energy_above_hull_meV_per_atom": 0, "magnetic_order": "none"}, "notes_on_the_results": {"notes": ["The static permittivity is too unsure to count as a result. A polar vibration, at 7i cm⁻¹, is too near zero to tell whether the crystal would distort, since for such a vibration a real frequency under 20 cm⁻¹ can't be told from an imaginary one. From the electrons and the real vibrations alone, the static permittivity would be 3.77 in the plane of a and b and 5.25 along c, with a mean of 4.27.", "The lowest optical vibration's kinetic energy is 61% Au and 39% F, and the highest one's 87% F and 13% Au.", "By site, the lowest vibration's kinetic energy is 61% Au, 24% F2 and 14% F1."], "on_the_method": {"known_error": "In our tests against measurements, in r²SCAN, electronic permittivities under 5, in transition metals' compounds, were typically 10% off (4 crystals)."}}, "run_times": {"this_property": ["r²SCAN+rVV10 finite-difference Γ-point phonons with their ground state (24 atoms, 72 k-points): 2.4 min on 16 vCPUs (AMD EPYC).", "r²SCAN DFPT permittivity and Born charges with their ground state (24 atoms, 72 k-points, further k-points of its own for the field's response): 30 s on 16 vCPUs (AMD EPYC).", "Together these used 46 vCPU-minutes."]}}